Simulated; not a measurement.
{"formula": "InTc3O12", "space_group": "R3c", "property": "orbital make-up of the electronic states", "method": {"name": "r²SCAN, with Löwdin's projections of the states", "program": "our DFT code", "known_error": "In our tests on 61 crystals, our DFT code and VASP agreed within 0.05 eV on a centre and 1 point on a share nine times in ten, but another choice of orbitals often changes a share by 10 to 60% of itself, and typically moves a centre by 0.1 eV, or by 0.3 for an early metal's d and 0.7 for a metal's p."}, "notes": ["Our DFT code projects the states on free atoms' orbitals, made orthogonal by Löwdin's method, and our own script averages over energy, so counts and shares are approximate.", "A shell's centre is the mean energy of the middle 80% of its filled states, over all its element's atoms, and its marks are the means around their 10% and 90% points. Its count includes its share of the bonds, so a formally empty shell has one too.", "What a shell has below the lowest energy that is counted, as in the 2s bands of N, O and F, is left out, so its count can be short.", "Energies are from the valence-band top, and states are counted down to −12 eV, or −17 for In 5s. A shell may have gaps between its marks, so its centre is a mean and needn't be a level. Weight in a distant band can pull a mark far out, and the centre too.", "The shares of the highest filled and the lowest empty state are means over any states that are degenerate with them. Those within 0.3 eV can differ, since a flatter band nearby can outweigh that state.", "The rest of the states lies in shells that aren't named, such as most elements' outer s, or in no orbital, as between the atoms. Most metals' empty p shells aren't projected on, so their neighbours' counts and shares take in part of that weight.", "These states are calculated without spin–orbit coupling, which would split In 5p.", "The remaining notes are on the crystal's structure and ground state.", "The gap in r²SCAN is typically 20 to 30% too narrow, by our tests."], "values": {"filled_shells": {"In 5s": {"electrons_per_atom": 0.4, "centre_eV": -5.41, "lower_mark_eV": -5.9, "upper_mark_eV": -2.4}, "In 5p": {"electrons_per_atom": 0.6, "centre_eV": -3.74, "lower_mark_eV": -4.8, "upper_mark_eV": -0.9}, "Tc 4d": {"electrons_per_atom": 4.2, "centre_eV": -3.9, "lower_mark_eV": -4.8, "upper_mark_eV": -3.4}, "O 2p": {"electrons_per_atom": 4.6, "centre_eV": -1.59, "lower_mark_eV": -4.2, "upper_mark_eV": -0.1}}, "shares_within_0.3_eV_of_the_valence_band_top_percent": {"O 2p": 98, "the rest": 1}, "shares_within_0.3_eV_of_the_conduction_band_bottom_percent": {"Tc 4d": 48, "O 2p": 46, "In 5s": 1, "In 5p": 1, "the rest": 3}, "shares_of_the_highest_filled_state_percent": {"O 2p": 99, "the rest": 1}, "shares_of_the_lowest_empty_state_percent": {"Tc 4d": 46, "O 2p": 45, "In 5s": 5, "the rest": 4}}, "structure": {"cell": {"a": 8.722, "c": 28.859}, "sites": [["In", "6a", 0, 0, 0], ["Tc", "18b", -0.0005, 0.3034, 0.4105], ["O", "18b", 0.0535, 0.519, 0.5453], ["O", "18b", 0.0745, 0.2238, 0.0432], ["O", "18b", 0.0942, 0.5122, 0.4297], ["O", "18b", 0.1756, 0.4403, 0.1245]], "relaxed_in": "r²SCAN", "starting_structure": "a calculated one from the Alexandria database"}, "ground_state": {"method": "r²SCAN", "program": "our DFT code", "energy_above_hull_meV_per_atom": 0, "magnetic_order": "none"}, "run_times": {"this_property": ["Our DFT code, r²SCAN single point with density of states (32 atoms, 4×4×4 k-mesh, 8×8×8 k-mesh for the density of states): 2.5 min on 16 vCPUs (Intel Xeon)."]}}